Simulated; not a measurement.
{"material": "amorphous SiO₂/largely crystalline HfO₂ with an oxide layer of 50% Ge and 50% La, at 3.6×10¹⁴ cations/cm²", "family": "thinner and thicker dipole layers between amorphous silica and largely crystalline hafnia", "design": {"dopant": "La", "codopant": "Ge", "share": 50, "cations": 4}, "added_cations_1e14_per_cm2": {"Ge": 1.81, "La": 1.81}, "method": "Learned potentials made this structure. NEP89 quenched the two films, and PET-MAD relaxed them, and then, with every mass set to 25 u, melted the middle of the stack at 5000 K, held it at 3200 K for 4.5 ps, cooled it to 1400 K in 9 ps and then to 100 K, and relaxed it. r²SCAN at 500 eV (PAW, Γ point, dipole correction) then relaxed it for up to 12 steps, towards 0.12 eV/Å. Atoms tagged 0 stayed where the potentials put them, and those tagged 2 moved as one body. The undoped stacks' and crystalline oxides' values were calculated beforehand in the DFT code, with the same PAW files. A threshold shift is the vacuum step of a blank, which is the same stack with a layer of HfO₂, less this stack's. The blank's layer has as many cations as this one. What HSE06 adds to the blank is taken from a blank with eight. No cell was tested for whether bonds still join the silica to the hafnia.", "check_against_measurements": "At this dose the method failed its check. With La, Al and Y, mean shifts from the blank were 0.165 V off, where predicting no shift gives 0.166, though the three came out in the measured order. From the stack with no layer, which wasn't the check's zero, they were 0.05 V off. The measured values were interpolated or scaled from other doses, and the other elements and quantities are unchecked at this one. No measured shift was compared for Ge. Measured with La alone, in other stacks: −55 mV for each 10¹⁴/cm² (Suarez-Segovia et al., IEEE Electron Device Letters), and −0.35 V from a cap of unknown dose (Sato et al., VLSI Symposium 2008).", "limits": "There is no silicon channel, gate metal or fixed charge, and the layer was put at the interface by hand. The potentials have no explicit long-range electrostatics. PET-MAD's energies favour large dipoles more than r²SCAN's do, so it probably exaggerates differences between layers. The slab's free faces can set its gap. The melt's height is fixed by an assumed volume for each oxide, which the added thickness mostly repeats.", "note": "This is one small glass. Its step scatters from glass to glass by 0.6 to 1.2 V, depending on the layer, so only the mean of many is a prediction. A state's shares are as the DFT code divides it among the atoms, and another division would give other shares.", "zero_of_the_shifts": "The blank only adds HfO₂ to HfO₂, which should shift nothing, yet its vacuum step lies 0.21 ± 0.05 V from that of the stack with no layer, for an unknown cause. So the zero of these shifts is unsure by about that much, and those from the blank were mostly more negative than the measured ones.", "threshold_shift_of_all_cells_V": {"mean": -0.225, "standard_error": 0.069, "cells": 127, "mean_from_the_stack_with_no_layer": -0.007}, "r2SCAN": {"vacuum_step_hafnia_less_silica_eV": -1.598, "slab_gap_eV": 3.816, "highest_filled_state_shares": {"Si": 0.0, "O": 0.95, "Hf": 0.05, "La": 0.0, "Ge": 0.0}, "lowest_empty_state_shares": {"Si": 0.0, "O": 0.39, "Hf": 0.61, "La": 0.0, "Ge": 0.0}, "threshold_shift_V": 0.04, "largest_force_left_eV_per_angstrom": 0.112, "dopants": {"Ge": {"effective_coordination_number": 3.94, "oxygen_bond_angstrom": 1.743, "share_of_its_oxygens_on_Si": 0.38, "share_of_its_oxygens_on_Hf": 0.5}, "La": {"effective_coordination_number": 4.85, "oxygen_bond_angstrom": 2.401, "share_of_its_oxygens_on_Si": 0.22, "share_of_its_oxygens_on_Hf": 0.67}}, "Si_O_Si_bridges": 43, "oxygens_on_one_Si": 10, "O_O_bonds": 0}, "structure_from_the_learned_potentials": {"cell_angstrom": [10.5, 10.5, 28.0], "elements": "Si O Si O Si O Si Si O O O Si O Si O O O Si O O O O Si O Si O O O O Si O O O O O O Si Si Si Si Si O O O O O Si O O O O O O O O O Si O O O Si Si O O O Si O Si O O Si Si O O Hf Hf O O Hf O Hf O O O O Hf Hf O Hf O Hf O O Hf O O O O O Hf O Hf O O O O Hf O O O O Hf O O Hf O O Hf Hf O O Hf O Hf Hf O Hf O O O Hf O O O Hf O O O O O O Hf Hf O O La O O O O La O Ge Ge O", "tags": "01010000111111011111110110011001001011101000011110000010000101001101001012122112212112211222111221112121111122121111221112221212122122122212122211111111111", "positions_angstrom": [[3.743, 9.258, 7.43], [4.818, 4.041, 10.902], [0.996, 9.025, 6.589], [4.363, 1.393, 11.213], [5.669, 6.847, 7.597], [3.729, 0.395, 7.644], [1.188, 6.043, 6.27], [9.689, 3.949, 6.038], [6.078, 8.367, 13.255], [2.422, 8.009, 12.379], [6.297, 3.403, 12.922], [8.74, 1.243, 9.512], [1.151, 7.418, 10.267], [1.499, 4.047, 10.94], [6.398, 7.084, 9.022], [8.067, 6.852, 14.043], [3.121, 2.586, 13.035], [7.739, 7.487, 15.549], [0.294, 4.501, 9.973], [8.976, 10.4, 10.44], [5.934, 5.951, 12.674], [0.569, 3.402, 12.119], [3.985, 4.706, 6.391], [9.876, 1.193, 12.601], [3.836, 1.164, 12.765], [5.349, 4.508, 5.465], [6.988, 3.467, 7.299], [8.921, 2.477, 10.6], [2.606, 0.058, 12.892], [10.188, 5.199, 8.704], [9.614, 4.097, 7.666], [0.266, 9.335, 12.305], [8.946, 6.193, 8.988], [3.477, 3.138, 6.629], [2.285, 5.38, 11.416], [4.702, 2.614, 8.711], [6.078, 4.507, 11.792], [7.056, 7.213, 12.741], [4.129, 2.729, 10.257], [4.295, 1.884, 7.327], [9.575, 2.706, 12.116], [2.595, 9.152, 6.281], [4.532, 5.652, 7.641], [8.241, 4.316, 5.333], [0.747, 9.041, 8.2], [2.517, 3.033, 10.205], [1.487, 6.763, 11.762], [7.78, 7.325, 11.287], [0.327, 6.441, 12.787], [8.18, 1.117, 6.295], [0.695, 7.567, 5.922], [9.844, 1.242, 8.304], [0.072, 10.287, 6.101], [0.232, 5.026, 5.452], [1.885, 9.931, 10.441], [2.716, 5.594, 5.866], [6.854, 4.629, 6.147], [5.634, 1.477, 6.514], [7.288, 1.22, 8.705], [4.858, 0.558, 13.887], [9.772, 1.103, 6.653], [9.468, 10.251, 11.979], [5.046, 8.304, 7.094], [3.22, 8.6, 8.824], [7.178, 4.951, 10.635], [7.594, 6.377, 9.932], [6.85, 6.189, 6.657], [1.721, 8.677, 9.416], [0.929, 5.877, 7.881], [10.278, 2.436, 5.854], [1.841, 9.499, 11.984], [7.044, 1.832, 7.209], [7.801, 9.126, 15.488], [2.989, 3.113, 20.654], [4.373, 1.458, 16.81], [1.74, 6.605, 22.241], [5.843, 4.859, 22.665], [8.793, 3.487, 13.292], [2.66, 9.948, 18.589], [0.594, 4.856, 22.667], [1.741, 3.107, 22.241], [4.597, 0.833, 18.868], [8.238, 3.106, 20.655], [1.669, 1.128, 18.971], [5.955, 4.865, 15.372], [9.652, 8.355, 21.137], [6.99, 3.107, 22.241], [3.246, 5.237, 14.058], [1.664, 3.075, 18.756], [0.596, 8.356, 22.661], [4.403, 8.359, 21.136], [5.517, 10.109, 20.851], [4.383, 5.094, 19.064], [4.696, 6.351, 14.758], [9.513, 7.944, 18.979], [0.596, 1.357, 22.664], [8.237, 6.61, 20.654], [2.947, 0.001, 16.676], [8.547, 3.779, 16.028], [5.566, 9.437, 14.899], [3.036, 4.86, 22.613], [5.127, 4.362, 17.253], [0.266, 6.604, 20.851], [1.595, 5.354, 18.514], [1.689, 8.167, 18.025], [3.924, 8.305, 14.936], [6.525, 10.426, 18.665], [6.819, 8.478, 18.668], [0.268, 3.107, 20.85], [2.987, 10.106, 20.653], [9.346, 5.196, 18.869], [9.653, 4.855, 21.138], [10.335, 2.928, 18.069], [3.95, 6.035, 16.675], [0.121, 6.65, 17.919], [6.155, 7.466, 15.836], [8.287, 1.361, 22.612], [1.739, 10.106, 22.238], [7.716, 6.747, 18.678], [1.341, 3.517, 15.179], [7.859, 1.366, 18.534], [9.653, 1.358, 21.137], [5.845, 1.357, 22.666], [6.989, 6.608, 22.24], [8.385, 3.305, 17.989], [3.038, 8.357, 22.611], [3.217, 6.621, 18.495], [3.037, 1.359, 22.606], [4.069, 8.416, 19.038], [8.284, 4.858, 22.609], [4.403, 4.858, 21.138], [6.864, 4.92, 18.198], [8.288, 8.358, 22.613], [8.237, 10.109, 20.655], [7.099, 3.131, 14.785], [5.517, 3.108, 20.852], [2.988, 6.608, 20.654], [5.846, 8.36, 22.664], [7.664, 1.205, 14.834], [0.264, 10.106, 20.851], [8.583, 6.798, 16.74], [4.405, 1.357, 21.135], [6.991, 10.108, 22.242], [5.516, 6.609, 20.85], [6.19, 2.648, 16.873], [10.283, 5.013, 14.526], [3.428, 3.038, 17.757], [0.606, 6.794, 15.987], [8.362, 9.717, 13.013], [4.218, 2.906, 15.4], [1.606, 8.766, 15.309], [5.751, 10.389, 16.735], [8.754, 10.382, 14.643], [2.89, 3.563, 14.467], [10.354, 10.157, 15.194]]}, "structure_after_r2SCAN": {"cell_angstrom": [10.5, 10.5, 28.0], "elements": "Si O Si O Si O Si Si O O O Si O Si O O O Si O O O O Si O Si O O O O Si O O O O O O Si Si Si Si Si O O O O O Si O O O O O O O O O Si O O O Si Si O O O Si O Si O O Si Si O O Hf Hf O O Hf O Hf O O O O Hf Hf O Hf O Hf O O Hf O O O O O Hf O Hf O O O O Hf O O O O Hf O O Hf O O Hf Hf O O Hf O Hf Hf O Hf O O O Hf O O O Hf O O O O O O Hf Hf O O La O O O O La O Ge Ge O", "tags": "01010000111111011111110110011001001011101000011110000010000101001101001012122112212112211222111221112121111122121111221112221212122122122212122211111111111", "positions_angstrom": [[3.743, 9.258, 7.43], [4.782, 4.204, 10.78], [0.996, 9.025, 6.589], [4.42, 1.546, 11.219], [5.669, 6.847, 7.597], [3.729, 0.395, 7.644], [1.188, 6.043, 6.27], [9.689, 3.949, 6.038], [6.049, 8.55, 13.11], [2.478, 8.086, 12.293], [6.186, 3.553, 12.828], [8.743, 1.265, 9.506], [1.134, 7.475, 10.244], [1.503, 4.099, 10.93], [6.398, 7.084, 9.022], [8.02, 7.02, 13.901], [3.021, 2.719, 12.972], [7.691, 7.668, 15.387], [0.285, 4.51, 9.969], [9.036, 10.441, 10.436], [5.887, 6.133, 12.518], [0.557, 3.502, 12.12], [3.985, 4.706, 6.391], [9.888, 1.307, 12.577], [3.835, 1.346, 12.741], [5.349, 4.508, 5.465], [6.988, 3.467, 7.299], [8.919, 2.526, 10.55], [2.697, 0.148, 12.814], [10.188, 5.199, 8.704], [9.614, 4.097, 7.666], [0.36, 9.478, 12.35], [8.946, 6.193, 8.988], [3.477, 3.138, 6.629], [2.287, 5.447, 11.347], [4.702, 2.614, 8.711], [6.029, 4.652, 11.7], [7.022, 7.388, 12.606], [4.127, 2.834, 10.228], [4.295, 1.884, 7.327], [9.559, 2.806, 12.06], [2.595, 9.152, 6.281], [4.532, 5.652, 7.641], [8.241, 4.316, 5.333], [0.747, 9.041, 8.2], [2.509, 3.078, 10.184], [1.515, 6.834, 11.718], [7.807, 7.443, 11.194], [0.337, 6.563, 12.725], [8.18, 1.117, 6.295], [0.695, 7.567, 5.922], [9.844, 1.242, 8.304], [0.072, 10.287, 6.101], [0.232, 5.026, 5.452], [1.891, 10.006, 10.382], [2.716, 5.594, 5.866], [6.854, 4.629, 6.147], [5.634, 1.477, 6.514], [7.288, 1.22, 8.705], [4.837, 0.839, 13.922], [9.772, 1.103, 6.653], [9.533, 10.346, 11.975], [5.046, 8.304, 7.094], [3.22, 8.6, 8.824], [7.208, 5.014, 10.617], [7.614, 6.424, 9.906], [6.85, 6.189, 6.657], [1.725, 8.715, 9.405], [0.929, 5.877, 7.881], [10.278, 2.436, 5.854], [1.918, 9.59, 11.923], [7.044, 1.832, 7.209], [7.772, 9.299, 15.389], [2.864, 3.38, 20.374], [4.351, 1.67, 16.578], [1.615, 6.872, 21.961], [5.718, 5.126, 22.384], [8.723, 3.618, 13.162], [2.556, 10.207, 18.308], [0.469, 5.123, 22.387], [1.616, 3.374, 21.961], [4.522, 1.087, 18.62], [8.113, 3.374, 20.375], [1.575, 1.384, 18.697], [5.928, 5.108, 15.195], [9.527, 8.622, 20.856], [6.865, 3.375, 21.961], [3.223, 5.44, 13.851], [1.575, 3.325, 18.451], [0.471, 8.623, 22.381], [4.278, 8.626, 20.856], [5.392, 10.376, 20.571], [4.272, 5.361, 18.806], [4.662, 6.566, 14.55], [9.401, 8.222, 18.725], [0.471, 1.625, 22.384], [8.112, 6.877, 20.374], [2.913, 0.236, 16.414], [8.471, 4.017, 15.847], [5.554, 9.623, 14.797], [2.912, 5.128, 22.333], [5.044, 4.586, 17.034], [0.141, 6.871, 20.571], [1.504, 5.603, 18.26], [1.586, 8.426, 17.762], [3.908, 8.518, 14.797], [6.469, 10.649, 18.502], [6.706, 8.7, 18.488], [0.143, 3.375, 20.57], [2.862, 10.374, 20.373], [9.249, 5.442, 18.662], [9.528, 5.122, 20.858], [10.233, 3.181, 17.82], [3.864, 6.242, 16.43], [0.022, 6.912, 17.706], [6.112, 7.655, 15.707], [8.162, 1.628, 22.332], [1.614, 10.373, 21.958], [7.596, 6.971, 18.427], [1.37, 3.758, 15.177], [7.815, 1.592, 18.362], [9.528, 1.625, 20.857], [5.72, 1.624, 22.386], [6.864, 6.875, 21.96], [8.283, 3.531, 17.812], [2.913, 8.625, 22.331], [3.121, 6.873, 18.214], [2.912, 1.626, 22.326], [3.957, 8.676, 18.768], [8.159, 5.126, 22.329], [4.278, 5.126, 20.857], [6.764, 5.138, 18.011], [8.163, 8.625, 22.333], [8.112, 10.376, 20.375], [7.028, 3.302, 14.665], [5.392, 3.375, 20.572], [2.863, 6.875, 20.374], [5.721, 8.627, 22.384], [7.613, 1.371, 14.69], [0.139, 10.374, 20.571], [8.54, 6.961, 16.549], [4.28, 1.625, 20.855], [6.866, 10.375, 21.962], [5.392, 6.877, 20.57], [6.173, 2.871, 16.69], [10.214, 5.137, 14.438], [3.391, 3.244, 17.532], [0.52, 7.008, 15.773], [8.419, 9.808, 12.985], [4.242, 3.2, 15.235], [1.543, 8.959, 15.094], [5.736, 10.603, 16.579], [8.74, 10.578, 14.59], [2.861, 3.798, 14.349], [10.315, 10.405, 15.197]]}, "run_times": ["melt and quench of 2 cells with the learned potential PET-MAD, 64 runs (155 atoms): 2,180 to 5,433 s each on 4 vCPUs (AMD EPYC, Intel Xeon).", "r²SCAN relaxation, 128 runs (155 atoms): 104 to 811 s each on 16 vCPUs (AMD EPYC, Intel Xeon).", "HSE06 single point, 4 runs (155 atoms): 494 to 588 s each on 16 vCPUs (AMD EPYC)."]}